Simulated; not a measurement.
{"formula": "AlGeO3", "space_group": "P-31m", "property": "point defect", "of": {"defect": "N on O's site"}, "method": {"name": "r²SCAN supercell at one k-point, searched from several starting structures in PBEsol, corrected for its size, and set against HSE06's band edges", "program": "VASP 6.6.1, with our DFT code for the band edges and the permittivity, our DFT code for the search for higher spins, and pydefect 0.10.1 for the correction", "known_error": "Twenty-four acceptors' levels were 0.26 eV from measured ones on average, and mostly too deep; formation energies were 0.5 eV off for Schottky and Frenkel pairs, nearly all in halides, and a like calculation of neutral oxygen vacancies was 0.8 eV off."}, "notes": ["Charges from +1 to −1 were calculated, in a supercell of 80 atoms whose images lie 9.6 Å apart. There, at one mean-value k-point, away from Γ, VASP relaxed nine defect structures with PBEsol, and then, with r²SCAN, the best at each charge that the defect held. A relaxation stops, often at its first step in the second functional, once it is predicted to gain under 4 meV more in the first or 8 meV in the second, and that gain is counted. One that runs out of steps may have up to 50 meV left. The size correction (after Kumagai and Oba) uses a static permittivity of 6.8 to 9.9 by axis.", "N₂ and O₂ are taken as no richer than at 1000 K and 1 bar, and all else is at 0 K.", "The remaining notes are on the crystal's structure and ground state.", "The gap in r²SCAN is typically 20 to 30% too narrow, by our tests."], "values": {"host_band_gap_eV": 5.04, "stable_charges": null, "transition_levels": [{"charges": "+1/0", "above_valence_band_eV": null, "below_conduction_band_eV": null}, {"charges": "0/-1", "above_valence_band_eV": 2.44, "below_conduction_band_eV": 2.59}], "formation_energy_with_fermi_level_at_valence_band_top_eV": {"+1": null, "0": 3.1, "-1": 5.55}, "formation_energy_with_fermi_level_in_mid_gap_eV": 3.03, "growth_for_these_energies": {"favours_the_defect": "most", "chemical_potentials_from_elements_at_0_K_eV": {"N": -1.03, "O": -2.73}, "in_equilibrium_with": ["the phases into which the crystal would decompose, in its place", "elemental Ge", "N₂ gas at 1000 K and 1 bar", "solid GeO₂ from the Materials Project"]}, "unpaired_electrons": {"+1": null, "0": 1, "-1": 0}, "capture_of_a_carrier": {"charge_before": 0, "captures": "electron", "zero_phonon_line_eV": 2.59, "relaxation_energy_eV": 1.04, "mean_phonon_energy_meV": 69, "huang_rhys_factor": 15.1, "classical_barrier_to_nonradiative_capture_eV": 0.57, "emission_peak_if_radiative_eV": 1.55, "emission_width_at_300_K_eV": 0.68}}, "structure": {"cell": {"a": 4.822, "c": 5.785}, "sites": [["Al", "2c", "1/3", "2/3", 0], ["Ge", "2e", 0, 0, 0.2916], ["O", "6k", 0.3446, 0, 0.1798]], "relaxed_in": "r²SCAN", "starting_structure": "a calculated one from the Open Quantum Materials Database"}, "ground_state": {"method": "r²SCAN", "program": "our DFT code", "energy_above_hull_meV_per_atom": 19, "magnetic_order": "none"}, "notes_on_the_results": {"notes": ["Aligned by the mean electrostatic potential, HSE06's valence-band top lies 0.61 eV below r²SCAN's, and its conduction-band bottom 0.30 eV above r²SCAN's, whose gap is 4.13 eV with the supercell's settings. Unless it is said below, a deep level stays put while those edges move, so its depth changes by that edge's shift.", "At a charge of −1, it has 1 Ge at 1.75 Å and 2 Al at 1.86 Å, where O had 1 Ge at 1.78 Å and 2 Al at 1.89 Å. At a charge of 0, with one unpaired electron and 76% of the atoms' spin on one N, it has 1 Ge at 1.81 Å and 2 Al at 1.91 Å, where O had 1 Ge at 1.78 Å and 2 Al at 1.89 Å. At a charge of +1, with two unpaired electrons and 69% of the atoms' spin on one N, it has 1 Ge at 1.89 Å and 2 Al at 2.08 Å, where O had 1 Ge at 1.78 Å and 2 Al at 1.89 Å.", "These energies put the crystal 19 meV per atom above its competing phases of other formulas, which is within the functional's error, so it is taken as level with them, which narrows the chemical potentials' range or fixes them.", "Where a closed shell's last filled and first empty orbitals lay close in energy and were at least partly localised, our DFT code relaxed it in r²SCAN both without spin and as a triplet. For the charge of +1, where they lay 0.28 eV apart, the triplet was then relaxed in VASP too, and there it lies 0.43 eV lower than the closed shell, and so takes its place. No state with opposed spins and no net moment was sought.", "At a charge of 0 the defect can capture an electron from the conduction-band bottom, which frees 2.59 eV. The atoms then move, by 1.8 amu^½ Å in mass-weighted distance, and give 1.04 eV to phonons, so the emission peaks at 1.55 eV. Of that relaxation, 0.32 eV is the correction for the cell's size, mostly for the ions' polarisation beyond it. The motion and its forces are only those within the cell. By the forces that set off that motion, the phonons' mean energy is 69 meV, and so the Huang–Rhys factor is 15. That makes the band 0.63 eV wide at half its height in the cold, and 0.68 eV at 300 K. The two states' parabolas cross 0.57 eV up, which is the classical barrier to capture without light. Any error in HSE06's gap passes into these energies. Stiff modes rule the phonons' mean energy, so the Huang–Rhys factor is a lower bound. The electron is taken from its band's edge, though by this method it first traps itself in this crystal, by perhaps 0.24 eV, which would lower the zero-phonon line by as much. In our tests in GaN, this method's emission peaks were 0.15 to 0.9 eV too low.", "Each charge's spin was chosen at a k-point that splits degenerate levels, and in PBEsol unless another came close there or a triplet was run as above, so a higher one may be the true one. Only the nearest neighbours are listed, so longer bonds may be left out. HSE06 often makes so wide a gap too narrow, by a few tenths of an eV or, in the widest, by over 2 eV, so levels may lie further from one edge or both than is given, and one just inside the true gap may be missed. The edges' error also passes into the formation energies of charged states, and of those with a shallow or localised carrier.", "With two or more holes, this defect may have a lower structure than the search found, since the atoms around it can then bond or move in more ways than were tried. So the values that this is likeliest to change aren't given, and the others are for the structures that were found."]}, "run_times": {"this_property": ["Our DFT code, r²SCAN single point (10 atoms, 81 k-points): 8 s on 4 vCPUs (AMD EPYC 7R43).", "Our DFT code, HSE06 single point with band energies (10 atoms, 4×4×4 k-mesh, bands at 1 k-point): 8 s on 16 vCPUs (AMD EPYC).", "Our DFT code, r²SCAN single point with band energies (10 atoms, 180 k-points, bands at 4 k-points): 6 s on 4 vCPUs (Intel Xeon 6975P-C).", "Our DFT code, r²SCAN DFPT Γ-point phonons, permittivity and Born charges with their ground state (10 atoms, 81 k-points, further k-points of its own for the field's response): 22 s on 4 vCPUs (AMD EPYC 9R45).", "pydefect, finite-size charge corrections, 12 runs: 2 to 3 s each on 4 vCPUs (AMD EPYC), summing to 31 s.", "Our DFT code, r²SCAN relaxation of a supercell's atoms, to compare its spins, 2 runs (80 atoms, 1 k-point): 75 s (3 steps) and 5.4 min (spin-polarised, 7 steps) on 4 vCPUs (Intel Xeon).", "Its runs, timed or not, include those on the perfect crystal, and any on an element, but not those behind its hull of competing phases."]}}